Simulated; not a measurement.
{"formula": "FeGa2Se4", "space_group": "I-4", "property": "effective masses", "method": {"name": "r²SCAN without spin–orbit coupling or phonons, as the bare bands' conductivity masses, averaged over each edge's carriers at 300 K", "program": "The DFT code and BoltzTraP2 26.3.1", "known_error": "We have no test on magnets or on bands as narrow as its holes', whose masses depend strongly on the functional, and whose real carriers often hop as small polarons."}, "notes": ["A carrier's mass is the harmonic mean over directions.", "The distance to the next band is the least at one k-point, among the states within 0.1 eV of the edge.", "The masses are averaged over magnetic domains.", "The moments are held in their order, which a real crystal may have lost at 300 K. Another order, even of nearly the same energy, can halve or double a heavy mass.", "The remaining notes are on the crystal's structure and ground state.", "r²SCAN can choose the wrong magnetic order, or give one to a crystal that really has none."], "caution": "Some of these results are doubtful; see the notes after them.", "values": {"electron_mass_mₑ": 2.8, "electron_masses_by_direction_mₑ": {"in the ab plane": 4.0, "along c": 1.7}, "electron_density_of_states_mass_mₑ": 3.7, "effective_density_of_conduction_states_at_300_K_per_cm3": 1.8e+20, "distance_to_the_next_conduction_band_of_its_spin_eV": 0.39, "hole_mass_mₑ": 4.8, "hole_masses_by_direction_mₑ": {"in the ab plane": 3.3, "along c": 41}, "hole_density_of_states_mass_mₑ": 8.1, "effective_density_of_valence_states_at_300_K_per_cm3": 5.8e+20, "distance_to_the_next_valence_band_of_its_spin_eV": 0.78}, "structure": {"cell": {"a": 5.649, "c": 10.729}, "sites": [["Fe", "2a", 0, 0, 0], ["Ga", "2b", 0, 0, 0.5], ["Ga", "2c", 0, 0.5, 0.25], ["Se", "8g", 0.2454, 0.2602, 0.8691]], "relaxed_in": "r²SCAN", "starting_structure": "a calculated one from the Alexandria database"}, "ground_state": {"method": "r²SCAN", "program": "dft", "energy_above_hull_meV_per_atom": 11, "magnetic_order": "antiferromagnetic"}, "notes_on_the_results": {"notes": ["The gap of these bands, 0.58 eV, is well under HSE06's, 2.54, but HSE06 can overstate the gaps of such compounds, so either may be the nearer.", "The real crystal may be a metal, without these band edges.", "The magnetic cell is twice as large as the crystal's primitive cell. That folds the bands, so the next band can be the same one, brought from another wavevector.", "The remaining notes are on the crystal's structure and ground state.", "Another structure of this formula, one from the Materials Project in space group P-42m, lies 7 meV per atom below the crystal.", "Without a U, the gap in r²SCAN of a compound with moments on an open d shell can be several times too narrow."]}, "run_times": {"this_property": ["r²SCAN single point with band energies, 6 runs (14 atoms, 128 k-points, spin-polarised): from 39 s (bands at 1 k-point) to 2.9 min (bands at 320 k-points) on 16 vCPUs (AMD EPYC), summing to 11 min.", "BoltzTraP2, band interpolation and Boltzmann transport (14 atoms, 6 bands, 473 irreducible k-points): 9 s on 4 vCPUs (AMD EPYC).", "Together these used 2.8 vCPU-hours."]}}